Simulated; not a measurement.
{"formula": "NaTl2InCl4", "space_group": "P2/m", "property": "Bader charges", "method": {"name": "r²SCAN+rVV10, with Bader's analysis of the density", "program": "our DFT code", "known_error": "In our tests on over 100 crystals, our DFT code's and VASP's mean charges of an element differed by 0.01 e in the median, and by about 0.3 e at most, in perchlorates, where our DFT code's match a calculation with all the electrons."}, "notes": ["A Bader charge is not an oxidation state: in a salt it's usually smaller, and in an alloy it also counts how the atoms share the space.", "Our own script averages the atoms' charges, and gives any maximum of the density on a bond between two like atoms of a non-metal or metalloid to those atoms.", "The values leave out spin–orbit coupling.", "The remaining notes are on the crystal's structure and ground state.", "Without spin–orbit coupling, the gap in r²SCAN+rVV10 of a halide of Tl or Pb is typically about 10% too narrow.", "With spin–orbit coupling a gap in r²SCAN+rVV10 is usually too narrow, so it needn't be nearer the real one than the gap without."], "structure": {"cell": {"a": 7.559, "b": 4.283, "c": 7.656, "beta": 108.43}, "sites": [["Na", "1a", 0, 0, 0], ["Tl", "1e", 0.5, 0.5, 0], ["Tl", "1g", 0.5, 0, 0.5], ["In", "1f", 0, 0.5, 0.5], ["Cl", "2m", 0.2305, 0, 0.7651], ["Cl", "2n", 0.2228, 0.5, 0.2248]], "relaxed_in": "r²SCAN+rVV10", "starting_structure": "a calculated one from the Alexandria database"}, "values": {"mean_charges_e": {"Na": 0.89, "Tl": 0.72, "In": 0.78, "Cl": -0.78}, "mean_basin_volumes_Å3": {"Na": 10.0, "Tl": 31.7, "In": 28.8, "Cl": 33.2}}, "ground_state": {"method": "r²SCAN+rVV10", "program": "our DFT code", "energy_above_hull_meV_per_atom": 76, "magnetic_order": "none"}, "run_times": {"this_property": ["Our DFT code, r²SCAN+rVV10 single point with Bader charges (8 atoms, 168 k-points): 12 s on 4 vCPUs (AMD EPYC)."]}}